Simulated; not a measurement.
{"material": "amorphous As₂₆Te₄₀Se₃₄", "nominal_atomic_percent": {"As": 26.0, "Se": 34.0, "Te": 40.0}, "how_its_cells_were_made": "A learned potential (a NEP) cooled 6 melts of about 100 atoms (starting temperature 1200 K) at 0.7 K/ps, under 0.3 GPa, and another, PET-MAD, annealed them. VASP, in r²SCAN+rVV10 without spin, then relaxed each glass's atoms and volume at 0 K. The melts were cooled under a load, which was chosen to bring six trial glasses near their measured densities. So fast a quench leaves more disorder than a real glass has, and the composition may really crystallise or unmix.", "cell": "Number 3 of 6. One cell's values scatter about the glass's.", "atoms_in_the_cell": {"As": 26, "Se": 34, "Te": 40}, "structure": {"method": "A learned potential's quench, last relaxed in r²SCAN+rVV10 by our DFT code.", "cubic_cell_side_angstrom": 14.766, "positions_angstrom": {"As": [[5.34, 3.38, 8.48], [5.06, 3.3, 1.11], [10.86, 11.71, 9.74], [8.8, 4.78, 3.06], [9.17, 14.62, 3.24], [10.97, 12.58, 13.16], [13.9, 13.66, 1.94], [0.65, 0.51, 5.26], [8.49, 7.79, 0.85], [9.56, 11.56, 1.45], [14.14, 2.73, 8.33], [12.67, 7.47, 10.33], [2.97, 2.13, 0.46], [6.7, 1.94, 12.48], [3.45, 3.79, 11.72], [3.86, 6.34, 9.38], [11.21, 4.03, 10.41], [3.25, 9.21, 2.09], [8.5, 2.0, 10.73], [5.66, 14.48, 4.7], [2.69, 11.73, 5.94], [6.47, 1.24, 1.02], [4.37, 11.39, 7.73], [3.59, 7.96, 6.55], [7.18, 0.68, 9.03], [4.02, 12.64, 2.31]], "Se": [[9.12, 13.91, 0.93], [3.12, 8.58, 8.82], [10.45, 5.36, 8.51], [3.68, 0.09, 3.36], [2.82, 9.55, 12.24], [6.9, 6.31, 14.66], [2.07, 4.93, 8.47], [7.22, 10.85, 9.3], [6.17, 12.49, 3.45], [11.29, 9.57, 8.74], [1.39, 10.16, 0.92], [0.91, 1.27, 9.61], [4.94, 13.64, 7.04], [8.97, 11.29, 12.7], [0.03, 8.49, 10.36], [5.46, 9.48, 6.02], [14.17, 13.17, 5.25], [12.02, 2.05, 9.23], [10.17, 6.41, 1.9], [5.83, 10.72, 11.23], [6.33, 5.55, 5.83], [11.09, 1.34, 3.03], [11.65, 11.2, 0.25], [4.21, 3.45, 3.37], [9.61, 0.11, 11.66], [7.43, 1.64, 3.17], [4.91, 1.37, 9.75], [12.54, 11.63, 11.53], [13.5, 1.6, 6.25], [2.97, 6.17, 11.59], [2.1, 3.83, 13.76], [5.75, 4.16, 12.32], [8.12, 2.42, 14.39], [7.12, 2.36, 7.24]], "Te": [[13.62, 4.95, 10.95], [9.78, 10.81, 5.59], [1.22, 6.08, 2.76], [14.13, 14.29, 10.66], [3.37, 3.59, 6.72], [13.39, 5.37, 14.21], [6.5, 8.2, 12.87], [0.64, 12.94, 14.6], [10.48, 3.31, 4.5], [12.12, 13.17, 7.95], [3.16, 6.82, 0.93], [3.13, 13.03, 9.72], [7.04, 8.68, 2.94], [7.08, 8.68, 7.95], [5.01, 5.93, 3.55], [14.7, 0.59, 13.23], [0.43, 11.75, 3.23], [7.51, 13.12, 11.62], [0.49, 8.77, 12.95], [12.31, 0.84, 14.67], [12.63, 6.1, 4.84], [0.24, 1.14, 2.73], [10.04, 6.3, 12.6], [5.51, 10.04, 0.91], [8.04, 7.0, 10.83], [11.63, 8.53, 12.53], [1.1, 12.89, 7.66], [1.6, 9.31, 5.48], [1.54, 11.74, 11.57], [13.56, 9.6, 7.31], [3.56, 0.45, 13.31], [10.03, 0.05, 7.24], [8.17, 12.85, 6.47], [11.09, 12.03, 3.54], [12.81, 5.63, 7.48], [8.58, 6.49, 5.05], [11.42, 3.46, 14.31], [13.75, 7.15, 1.62], [4.84, 13.0, 14.54], [12.57, 8.95, 4.85]]}}, "density": {"method": "The volume that VASP's r²SCAN+rVV10 gave after the learned potential's quench.", "known_error": "It was about 4% under the measured density in 32 chalcogenide glasses and films.", "g_per_cm3": 5.02}, "thermal_conductivity": {"method": "Calculated by the harmonic theory of Allen and Feldman, in r²SCAN+rVV10 without spin, by our plane-wave PAW DFT code. That relaxed the cell's atoms again at its volume, to 0.003 eV/Å, and found its force constants by perturbation theory, at 300 eV and Γ. They were interpolated to 4×4×4 wavevectors, with the long-ranged forces of the Born charges. A mode's diffusivity sums its couplings to the others by the heat flux, and we gave that sum's delta function a Gaussian's standard deviation of 0.3 meV, which is four spacings of the lower half of the modes. The modes have Bose–Einstein statistics, and the structure is frozen at every temperature. Anharmonicity, the long free paths of sound waves, any electrons' heat and a film's interfaces are left out.", "known_error": "It usually reads low, and it failed its check on changes. For about 35 chalcogenide glasses and films at room temperature, it gave a median of about 0.75 of the measured value, and 0.6 to 1.15 for eight in ten. Most bulk selenides read about 0.7, as did Ge₂Sb₂Te₅, the best-measured film, while one laboratory's films and two Te-rich glasses mostly read high. It followed the changes among bulk Ge–Ga–Se glasses, but among like tellurides it did worse than assuming none. Other temperatures are unchecked, and many such glasses soften or crystallise below 600 K.", "at_300_k_w_per_m_k": 0.136, "along_x_y_and_z_at_300_k_w_per_m_k": [0.111, 0.138, 0.161], "by_temperature_w_per_m_k": {"100 K": 0.128, "150 K": 0.133, "200 K": 0.135, "250 K": 0.136, "300 K": 0.136, "400 K": 0.137, "500 K": 0.137, "600 K": 0.137}}, "dielectric_response": {"method": "Perturbation theory in r²SCAN+rVV10 by our DFT code, on one shifted k-point, with the ions' part from the harmonic modes at Γ. One soft mode can dominate that part in a cell.", "known_error": "These weren't checked against measurements, and defect levels in a quenched cell's gap can inflate them. In 99 chalcogenide cells the electronic constant was a median 6% above that of a method in VASP, and the static one 9%. In this cell, the program warned that the k-points may be too few for this response.", "electronic_dielectric_constant": 12.5, "static_dielectric_constant": 23.3, "mean_born_charges_e": {"As": 1.67, "Se": -1.45, "Te": 0.15}}, "run_times": ["r²SCAN+rVV10 relaxation, perturbation theory with a field and Allen–Feldman sums in our DFT code (100 atoms): 2,699 s on 16 vCPUs (AMD EPYC)."]}